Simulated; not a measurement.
{"step": "IrCl(CO)3* + AlCl2* → Ir(CO)3* + AlCl3*", "face": "IrAl(110)", "about": "Part of a network of reactions for the thermal atomic layer deposition of IrAl on itself. The slab was cut from the crystal at rev-vdW-DF2's lattice (a = 3.006 Å), and is 6.5 Å thick, with its lowest 50% of atoms held and Al and Ir outermost. In rev-vdW-DF2 it had the lowest surface energy, by only 1 to 3%, of 8 endings of 5 low-index faces that aren't polar, each in its smallest cell, at chemical potentials midway between those of the film's equilibria with its two neighbouring solids. In rev-vdW-DF2's tests of this slab with Cl, CO and an adatom, a finer k-mesh than the energies' moved an energy of adsorption by up to 0.04 eV (2.2%), a wider cell (where the site was the same) by 0.02 eV (1.0%), and more held layers by 0.08 eV (4.1%), where the percentages are of those energies' mean size.", "method": "Plane-wave PAW DFT in our DFT code. rev-vdW-DF2 made the structures and vibrations, from starts that learned potentials proposed, and r²SCAN+rVV10, optB88-vdW and RPBE are single points on those structures. optB88-vdW is close kin to rev-vdW-DF2, so their agreement shows little, and RPBE has no dispersion, so it binds large fragments too weakly. A star marks what is adsorbed. Each fragment is alone in its cell on a clean face, where a film that grows is crowded and rough. Energies are electronic, with no zero-point energy unless they say so. The slab is Al56Ir56, with its lowest 56 atoms held, in a cell of 1.79 nm² by 25 Å, with a dipole correction. Its k-mesh is 2×2 shifted for structures and 2×2 shifted for energies, which are extrapolated from a Gaussian smearing of 0.2 eV. Each energy had a search for lower electronic states. rev-vdW-DF2's also tested for a magnet, and the other methods have spin only where it found one. Wavenumbers are with the slab held still, so by the reduced mass the stretch of a bond to one of its atoms is too low, by up to about half where that atom is much the lighter. Reactants and products are each at their lowest found, and apart, from runs that aren't among those timed here. For a metal complex that any cycle doses, a whole silane, H2, O2, O3 and N2O, that is only among the forms in which it lands from the gas. Atoms count as bonded within 1.22 times the sum of their covalent radii plus 0.1 Å, and hollows of different stacking aren't told apart.", "search": "The learned potential PET-MAD began 18 scans and 40 guesses with the bonds half made, and refined the lowest, which it also tried at 24 other places. Another learned potential climbed from 32 copies of the lowest tops. DFT tried 2 of the lowest paths, and a lower one may exist. Moves between sites and conformers are taken to be faster than the step. One calculator jumped between all these structures, which is the likely cause of any warning on its trajectory's energy.", "known_errors": ["Against 15 barriers of small molecules on Ru, Rh, Ir and NiAl, derived from measurements (three are those of functionals that match molecular beams, one of them RPBE), the mean absolute error was 0.41 eV (46% of the mean size) in rev-vdW-DF2, 0.50 (55%) in r²SCAN+rVV10, 0.35 (39%) in optB88-vdW and 0.16 (18%) in RPBE. On average rev-vdW-DF2 put the 7 from the gas 0.56 eV (77%) too low, the 5 splittings on the surface 0.29 eV (31%) too low and the 3 recombinations 0.28 eV (22%) too high. In rev-vdW-DF2, 29 differences between them of over 0.2 eV (0.87 on average) were 58% off, and 86% had the right sign. So rev-vdW-DF2 missed our pass mark (0.2 eV and 25%, with differences under 50% off and 85% right in sign). RPBE met it. Trends between faces are barely tested. No measured case had a halogen, a precursor or a large ligand, or was on Mo or a silicide.", "In all 26 whole reactions that were checked against tabulated enthalpies (of metal halides, carbonyls and RuO₄), all four methods put the way from the gaseous precursor to the film too far uphill, by a mean 1.6 to 1.9 eV a molecule (47% to 57% of the mean size). Their spread doesn't show this error, and how it's shared among the steps is unknown.", "A random 162 steps were searched again on PET-MAD alone, about three times as hard and from another seed. In rev-vdW-DF2 its top was over 0.1 eV lower (about 14% of a typical barrier) in 24, and that much higher in 11. Only 10 of the lower ones were converged saddles that lead to the products, and those were at most 0.5 eV lower.", "As a test of the program alone, VASP made r²SCAN+rVV10 single points on the same structures for 1099 steps of smaller fragments without spin. Its barriers differed from our DFT code's by a mean 0.004 eV (0.6% of their mean size), and by at most 0.03."], "outcome": "On the lowest proposed path DFT couldn't converge this step's saddle, so the barrier is only an estimate, which may be too high or too low. The top is no stationary point: DFT relaxed it with its reacting coordinates held where PET-MAD's path was highest, and with springs on any other bond within the adsorbate that was about to part. ", "reaction_energy_eV": {"rev-vdW-DF2": -0.57, "r²SCAN+rVV10": -0.54, "optB88-vdW": -0.63, "RPBE": -0.76, "range": "0.22 eV, 35% of their mean size (0.09 eV without RPBE)", "signs": "agree"}, "in_rev-vdW-DF2": {"apart": {"IrCl(CO)3*": "Ir to 1 Al and 2 Ir; C to 1 Al and 1 Ir; O to 1 Al; C to 1 Ir; Cl to 1 Al and 1 Ir", "AlCl2*": "Al to 2 Al and 2 Ir; Cl to 1 Al", "AlCl3*": "Al to 1 Al and 1 Ir; Cl to 1 Ir; Cl to 1 Al", "Ir(CO)3*": "Ir to 2 Al and 2 Ir; C to 1 Ir (×2)"}, "at_the_top": {"bonds_to_the_slab_Å": {"Ir1–Al(s)": [2.56], "Ir1–Ir(s)": [2.84, 2.84], "C4–Ir(s)": [2.06], "C6–Ir(s)": [2.04], "Cl8–Ir(s)": [2.54], "Cl8–Al(s)": [2.69], "Al9–Ir(s)": [2.39], "Al9–Al(s)": [3.17]}, "own_bonds_Å": {"Ir1–C2": 1.89, "C2–O3": 1.15, "Ir1–C4": 1.98, "C4–O5": 1.19, "Ir1–C6": 2.04, "C6–O7": 1.18, "Ir1–Cl8": 2.75, "Al9–Cl10": 2.17, "Al9–Cl11": 2.11}, "bader_charge_e": -0.71, "bader_charges_e": {"Ir1": 0.09, "C2": 0.96, "O3": -1.08, "C4": 0.76, "O5": -1.11, "C6": 0.8, "O7": -1.09, "Cl8": -0.58, "Al9": 2.16, "Cl10": -0.81, "Cl11": -0.8}, "work_function_eV": {"clean": 5.18, "with_it": 5.82}, "d_band_centre_of_the_bonded_atoms_when_clean_eV": -1.7, "largest_move_of_a_slab_atom_Å": 0.19, "wavenumbers_cm-1": "34i 23 38 42 46 60 64 66 78 87 92 106 112 123 155 198 223 229 233 374 413 420 446 451 453 467 486 512 531 587 1732 1783 2013"}}, "notes": ["Whatever has over nine atoms other than H is in a wider cell than the rest. Each energy is taken against its own cell's clean slab.", "In RPBE the top lies below the reactants or the products, so the barrier is only the rise to the higher of those."], "run_times": ["a search for a fragment's poses with the learned potential PET-MAD (120 atoms): 2,217 s on 16 vCPUs (Intel Xeon).", "a search for a step's saddles with the learned potential PET-MAD (123 atoms): 3,193 s on 16 vCPUs (Intel Xeon).", "rev-vdW-DF2 search for a saddle and its ends in our DFT code, with the learned potential PET-MAD choosing the steps, 2 runs (123 atoms): 320 to 1,668 s each on 16 vCPUs (AMD EPYC).", "rev-vdW-DF2 relaxation of a slab in our DFT code (112 atoms): 81 s on 16 vCPUs (AMD EPYC).", "rev-vdW-DF2 single point on a slab in our DFT code, with a search for lower electronic states, 3 runs (112 to 123 atoms): 57 to 543 s each on 16 vCPUs (AMD EPYC).", "r²SCAN+rVV10 single point on a slab in our DFT code, with a search for lower electronic states, 2 runs (112 to 123 atoms): 205 to 245 s each on 16 vCPUs (AMD EPYC).", "optB88-vdW single point on a slab in our DFT code, with a search for lower electronic states, 2 runs (112 to 123 atoms): 55 to 75 s each on 16 vCPUs (AMD EPYC).", "RPBE single point on a slab in our DFT code, with a search for lower electronic states, 2 runs (112 to 123 atoms): 50 to 186 s each on 16 vCPUs (AMD EPYC, Intel Xeon).", "searches for saddles and their ends with a learned potential, and not DFT (123 atoms): 14 s on one shared H100.", "rev-vdW-DF2 force constants of an adsorbate by finite differences in our DFT code, 2 runs (123 atoms): 1,096 to 1,296 s each on 16 vCPUs (AMD EPYC, Intel Xeon)."]}